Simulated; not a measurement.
{"formula": "Sr3MgRh3", "space_group": "Cmcm", "property": "electric field gradients and quadrupole couplings", "method": {"name": "r²SCAN", "program": "dft", "known_error": "In our tests on 74 crystals, 83 quadrupole couplings of various elements lay typically 10% from the measured ones, and within 25% four times in five, though small ones can be far off."}, "notes": ["The gradients are for atoms at rest. Vzz is the tensor's principal value of largest size. A coupling is the size of eQVzz/h, for the isotope's tabulated quadrupole moment Q (Stone, IAEA, INDC(NDS)-0833, 2021). A site's number counts its element's sites in the structure's order."], "caution": "Some of these results are doubtful; see the notes after them.", "structure": {"cell": {"a": 4.423, "b": 11.119, "c": 14.041}, "sites": [["Sr", "4c", 0, 0.0021, 0.25], ["Sr", "8f", 0, 0.2831, 0.1085], ["Mg", "4a", 0, 0, 0], ["Rh", "4c", 0, 0.6892, 0.25], ["Rh", "8f", 0, 0.4293, 0.5895]], "relaxed_in": "r²SCAN", "starting_structure": "a calculated one from the Alexandria database"}, "values": {"sites": {"Sr1": {"Vzz_1e21_V_per_m2": -1.55, "asymmetry": 0.11, "isotope": "87Sr", "quadrupole_coupling_size_MHz": 11.4, "highest_NQR_line_MHz": 1.91}, "Sr2": {"Vzz_1e21_V_per_m2": -6.09, "asymmetry": 0.78, "isotope": "87Sr", "quadrupole_coupling_size_MHz": 44.9, "highest_NQR_line_MHz": 7.11}, "Mg": {"Vzz_1e21_V_per_m2": -2.81, "asymmetry": 0.86, "Vzz_axis": "along a", "isotope": "25Mg", "quadrupole_coupling_size_MHz": 13.5, "highest_NQR_line_MHz": 3.66}, "Rh1": {"Vzz_1e21_V_per_m2": 4.76, "asymmetry": 0.23}, "Rh2": {"Vzz_1e21_V_per_m2": -7.11, "asymmetry": 0.89}}}, "ground_state": {"method": "r²SCAN", "program": "dft", "energy_above_hull_meV_per_atom": 0, "magnetic_order": "none"}, "notes_on_the_results": {"notes": ["At Sr1, Sr2, Rh1 and Rh2, a coarser mesh of k-points may change the gradient by up to a quarter, or by 0.04 × 10²¹ V/m² where it is small.", "Where the asymmetry is near 1, Vzz's sign and axis say little."]}, "run_times": {"this_property": ["r²SCAN single point with electric field gradients, 2 runs (14 atoms): 11 s (288 k-points) and 27 s (640 k-points) on 16 vCPUs (AMD EPYC)."]}}